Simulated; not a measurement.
{"material": "amorphous SiO₂/largely crystalline HfO₂ with an oxide layer of 75% Th and 25% Mo", "family": "dipole layers between amorphous silica and largely crystalline hafnia", "design": {"dopant": "Mo", "codopant": "Th", "share": 75}, "added_cations_1e14_per_cm2": {"Mo": 1.81, "Th": 5.44}, "method": "Learned potentials made this structure. NEP89 quenched the two films, and PET-MAD relaxed them, and then, with every mass set to 25 u, melted the middle of the stack at 5000 K, held it at 3200 K for 4.5 ps, cooled it to 1400 K in 9 ps and then to 100 K, and relaxed it. r²SCAN at 500 eV (PAW, Γ point, dipole correction) then relaxed it for up to 12 steps, towards 0.12 eV/Å. Atoms tagged 0 stayed where the potentials put them, and those tagged 2 moved as one body. The undoped stacks' and crystalline oxides' values were calculated beforehand in the DFT code, with the same PAW files. A threshold shift is the vacuum step of a blank, which is the same stack with a layer of HfO₂, less this stack's.", "check_against_measurements": "This method missed its check: for six elements, differences between mean shifts were 0.32 V off, where 0.25 was allowed and predicting no change gives 0.44. That supports a large change's direction, and not its size. The other quantities are unchecked. No measured shift was compared for Mo. No measured shift was compared for Th.", "limits": "There is no silicon channel, gate metal or fixed charge, and the layer was put at the interface by hand. The potentials have no explicit long-range electrostatics. PET-MAD's energies favour large dipoles more than r²SCAN's do, so it probably exaggerates differences between layers. The slab's free faces can set its gap. The melt's height is fixed by an assumed volume for each oxide, which the added thickness mostly repeats.", "note": "This is one small glass. Its step scatters from glass to glass by 0.6 to 1.2 V, depending on the layer, so only the mean of many is a prediction. A state's shares are as the DFT code divides it among the atoms, and another division would give other shares.", "zero_of_the_shifts": "The blank only adds HfO₂ to HfO₂, which should shift nothing, yet its vacuum step lies 0.26 ± 0.05 V from that of the stack with no layer, for an unknown cause. So the zero of these shifts is unsure by about that much, and those from the blank were mostly more negative than the measured ones.", "threshold_shift_of_all_cells_V": {"mean": -0.302, "standard_error": 0.068, "cells": 125, "mean_from_the_stack_with_no_layer": -0.033}, "r2SCAN": {"vacuum_step_hafnia_less_silica_eV": 0.371, "slab_gap_eV": 2.064, "highest_filled_state_shares": {"O": 0.95, "Si": 0.0, "Hf": 0.04, "Mo": 0.0, "Th": 0.0}, "lowest_empty_state_shares": {"O": 0.45, "Si": 0.55, "Hf": 0.0, "Mo": 0.0, "Th": 0.0}, "threshold_shift_V": -1.398, "largest_force_left_eV_per_angstrom": 0.583, "dopants": {"Mo": {"effective_coordination_number": 4.34, "oxygen_bond_angstrom": 1.815, "share_of_its_oxygens_on_Si": 0.22, "share_of_its_oxygens_on_Hf": 0.22}, "Th": {"effective_coordination_number": 6.19, "oxygen_bond_angstrom": 2.363, "share_of_its_oxygens_on_Si": 0.15, "share_of_its_oxygens_on_Hf": 0.59}}, "Si_O_Si_bridges": 45, "oxygens_on_one_Si": 6, "O_O_bonds": 0}, "structure_from_the_learned_potentials": {"cell_angstrom": [10.5, 10.5, 30.0], "elements": "O Si O Si O O O O O O Si O Si O O O O Si O Si O O O Si O O Si O O O O Si Si Si O O Si O Si O O O O O O O Si Si Si O Si O Si Si O Si O O O O Si O Si Si O O O O O O Si O O Hf O O O O O O O Hf O O Hf O O Hf Hf Hf Hf O O O O O Hf O O O O O Hf O Hf Hf Hf O Hf O Hf Hf O O O Hf O Hf Hf O O O O Hf O O O O O O Hf O O Hf O O Hf O O Hf Hf O O O Mo O O O Mo O O O O O Th O O O O O O O Th O O Th O Th Th Th", "tags": "10001100010110110101101110011001111100011100111000100111100001000000010011211212221112221112221121211221212112211211211221221222211222112112221111111111111111111111111111", "positions_angstrom": [[1.339, 3.466, 10.149], [8.499, 0.38, 6.479], [6.005, 5.307, 8.071], [9.253, 5.872, 7.014], [8.243, 3.095, 12.037], [6.994, 3.421, 9.808], [2.183, 1.842, 8.26], [8.112, 10.235, 7.922], [0.698, 2.908, 6.339], [6.246, 9.928, 10.057], [9.8, 2.844, 7.186], [10.399, 6.955, 10.528], [1.018, 2.04, 9.4], [5.594, 0.103, 7.453], [3.207, 4.454, 11.97], [1.117, 6.112, 15.089], [1.512, 9.627, 7.928], [7.371, 9.476, 11.32], [10.091, 1.973, 8.523], [8.893, 6.905, 9.948], [4.487, 4.291, 9.869], [7.318, 10.379, 5.467], [7.537, 1.272, 13.907], [4.546, 5.07, 11.32], [6.765, 9.173, 12.732], [7.854, 5.862, 6.182], [1.434, 7.113, 6.165], [9.981, 1.215, 12.921], [2.861, 8.403, 9.872], [1.994, 0.681, 5.899], [9.397, 4.352, 7.553], [3.133, 9.73, 13.615], [0.966, 1.151, 12.281], [1.726, 3.903, 11.677], [1.817, 0.033, 13.029], [3.802, 9.016, 12.287], [5.011, 2.874, 6.264], [5.503, 6.865, 5.964], [4.252, 7.87, 5.972], [8.221, 5.553, 10.626], [1.952, 7.24, 12.06], [0.961, 0.981, 10.639], [9.069, 6.907, 8.277], [4.816, 9.271, 5.256], [8.117, 8.26, 10.479], [4.382, 6.667, 11.123], [7.436, 4.215, 11.169], [2.5, 8.381, 8.32], [2.096, 2.129, 6.655], [8.59, 2.023, 6.457], [3.269, 7.834, 11.344], [5.71, 4.23, 5.683], [5.738, 3.947, 8.947], [0.495, 6.595, 11.995], [9.16, 5.335, 15.488], [8.409, 1.518, 12.579], [0.636, 4.986, 12.193], [1.685, 7.072, 7.784], [0.053, 6.23, 6.046], [9.991, 10.393, 6.173], [1.025, 9.971, 6.398], [6.042, 4.695, 11.889], [6.66, 10.376, 8.634], [6.28, 5.552, 6.47], [3.852, 8.416, 7.438], [5.303, 1.534, 5.382], [3.381, 3.003, 6.23], [5.571, 2.79, 7.809], [1.128, 8.597, 5.57], [1.571, 2.621, 12.655], [5.718, 0.02, 5.829], [2.946, 6.941, 5.479], [6.256, 0.222, 19.042], [7.398, 2.712, 15.951], [6.414, 9.224, 22.924], [4.866, 2.644, 20.402], [1.167, 0.134, 20.998], [6.412, 3.977, 22.926], [2.801, 2.837, 18.97], [8.164, 3.651, 24.737], [8.164, 8.902, 24.737], [4.662, 5.091, 23.219], [2.911, 5.43, 19.118], [10.109, 8.169, 18.985], [9.956, 1.531, 20.557], [9.913, 9.225, 22.921], [1.17, 1.209, 24.684], [8.162, 10.34, 23.211], [1.148, 4.133, 19.359], [2.952, 1.554, 20.595], [8.292, 4.157, 19.345], [9.916, 1.25, 22.73], [4.664, 1.209, 24.684], [2.91, 3.978, 22.926], [6.322, 4.222, 15.176], [2.62, 8.647, 14.684], [4.664, 10.339, 23.212], [4.646, 0.116, 21.077], [1.161, 3.649, 24.744], [4.727, 3.386, 17.295], [9.989, 2.941, 19.093], [6.413, 6.501, 22.734], [2.912, 7.755, 24.316], [8.16, 5.338, 21.106], [2.912, 2.502, 24.311], [4.526, 4.198, 19.101], [9.913, 2.504, 24.312], [1.196, 2.634, 20.895], [4.664, 9.303, 19.149], [1.158, 8.902, 24.738], [1.163, 5.089, 23.219], [9.942, 6.8, 20.614], [1.448, 9.562, 17.269], [2.915, 1.255, 22.724], [8.229, 0.107, 20.986], [2.949, 6.768, 20.636], [4.659, 3.649, 24.74], [6.365, 6.671, 20.566], [1.244, 9.358, 19.36], [9.916, 3.974, 22.925], [8.156, 1.212, 24.681], [1.157, 5.371, 21.064], [1.169, 6.461, 24.688], [1.162, 10.341, 23.211], [1.228, 7.912, 20.867], [2.918, 6.505, 22.732], [2.911, 9.229, 22.929], [9.912, 6.501, 22.734], [8.165, 6.461, 24.69], [4.628, 5.363, 21.078], [6.412, 1.349, 20.673], [6.411, 1.251, 22.725], [4.664, 8.898, 24.737], [6.414, 7.753, 24.316], [4.482, 5.797, 13.938], [10.115, 0.309, 18.83], [9.913, 7.757, 24.313], [6.271, 7.999, 18.863], [8.132, 7.799, 20.681], [6.411, 2.504, 24.309], [8.165, 5.091, 23.217], [4.663, 6.458, 24.694], [6.391, 5.166, 19.163], [10.276, 8.187, 15.944], [4.587, 4.823, 15.337], [1.595, 1.648, 16.051], [4.11, 6.044, 16.573], [7.882, 7.686, 14.902], [9.468, 6.969, 14.91], [4.658, 7.898, 20.755], [8.145, 10.078, 16.544], [4.238, 0.155, 14.343], [5.978, 1.33, 16.047], [9.42, 2.374, 15.753], [6.367, 9.91, 15.003], [1.19, 4.426, 17.326], [4.602, 9.68, 17.071], [3.031, 0.252, 19.045], [8.028, 2.607, 20.636], [7.541, 3.163, 17.786], [8.139, 0.431, 11.356], [9.877, 5.458, 19.129], [8.114, 9.298, 18.938], [9.926, 7.136, 13.083], [2.882, 8.097, 18.894], [0.796, 3.856, 15.414], [3.262, 3.626, 15.081], [2.202, 7.499, 16.474], [10.314, 0.305, 16.429], [3.728, 1.382, 16.862]]}, "structure_after_r2SCAN": {"cell_angstrom": [10.5, 10.5, 30.0], "elements": "O Si O Si O O O O O O Si O Si O O O O Si O Si O O O Si O O Si O O O O Si Si Si O O Si O Si O O O O O O O Si Si Si O Si O Si Si O Si O O O O Si O Si Si O O O O O O Si O O Hf O O O O O O O Hf O O Hf O O Hf Hf Hf Hf O O O O O Hf O O O O O Hf O Hf Hf Hf O Hf O Hf Hf O O O Hf O Hf Hf O O O O Hf O O O O O O Hf O O Hf O O Hf O O Hf Hf O O O Mo O O O Mo O O O O O Th O O O O O O O Th O O Th O Th Th Th", "tags": "10001100010110110101101110011001111100011100111000100111100001000000010011211212221112221112221121211221212112211211211221221222211222112112221111111111111111111111111111", "positions_angstrom": [[1.239, 3.485, 10.071], [8.499, 0.38, 6.479], [6.005, 5.307, 8.071], [9.253, 5.872, 7.014], [8.51, 3.047, 11.79], [7.11, 3.422, 9.646], [2.183, 1.842, 8.26], [8.112, 10.235, 7.922], [0.698, 2.908, 6.339], [6.247, 9.848, 10.025], [9.8, 2.844, 7.186], [10.543, 6.978, 10.423], [1.013, 2.035, 9.375], [5.594, 0.103, 7.453], [3.149, 4.448, 11.821], [1.143, 6.297, 14.558], [1.512, 9.627, 7.928], [7.436, 9.447, 11.24], [10.091, 1.973, 8.523], [9.006, 6.902, 9.932], [4.604, 4.256, 9.991], [7.318, 10.379, 5.467], [7.622, 1.37, 13.669], [4.664, 5.096, 11.528], [6.842, 9.178, 12.656], [7.854, 5.862, 6.182], [1.434, 7.113, 6.165], [10.039, 1.002, 12.798], [2.873, 8.424, 9.845], [1.994, 0.681, 5.899], [9.397, 4.352, 7.553], [3.295, 9.756, 13.482], [1.038, 1.108, 12.207], [1.691, 3.933, 11.567], [1.886, 0.039, 13.038], [3.897, 9.085, 12.115], [5.011, 2.874, 6.264], [5.503, 6.865, 5.964], [4.252, 7.87, 5.972], [8.417, 5.516, 10.542], [2.048, 7.251, 12.016], [1.065, 0.945, 10.579], [9.069, 6.907, 8.277], [4.816, 9.271, 5.256], [8.198, 8.239, 10.427], [4.454, 6.662, 10.989], [7.604, 4.178, 11.008], [2.5, 8.381, 8.32], [2.096, 2.129, 6.655], [8.59, 2.023, 6.457], [3.368, 7.819, 11.273], [5.71, 4.23, 5.683], [5.738, 3.947, 8.947], [0.57, 6.654, 11.935], [9.33, 5.373, 15.304], [8.522, 1.498, 12.367], [0.62, 5.021, 12.139], [1.685, 7.072, 7.784], [0.053, 6.23, 6.046], [9.991, 10.393, 6.173], [1.025, 9.971, 6.398], [6.274, 4.654, 11.776], [6.66, 10.376, 8.634], [6.28, 5.552, 6.47], [3.852, 8.416, 7.438], [5.303, 1.534, 5.382], [3.381, 3.003, 6.23], [5.571, 2.79, 7.809], [1.128, 8.597, 5.57], [1.49, 2.641, 12.562], [5.718, 0.02, 5.829], [2.946, 6.941, 5.479], [6.681, 0.513, 18.53], [7.665, 2.896, 15.499], [6.836, 9.543, 22.349], [5.287, 2.954, 19.818], [1.595, 0.477, 20.431], [6.834, 4.296, 22.35], [3.232, 3.184, 18.395], [8.587, 3.97, 24.161], [8.586, 9.221, 24.162], [5.084, 5.41, 22.644], [3.345, 5.808, 18.514], [10.554, 8.446, 18.464], [10.373, 1.861, 19.972], [10.335, 9.544, 22.346], [1.593, 1.528, 24.109], [8.585, 10.659, 22.636], [1.564, 4.468, 18.783], [3.359, 1.878, 20.038], [8.698, 4.461, 18.766], [10.338, 1.57, 22.155], [5.087, 1.528, 24.108], [3.332, 4.297, 22.351], [6.653, 4.431, 14.696], [2.93, 8.589, 14.503], [5.087, 10.658, 22.637], [5.047, 0.442, 20.503], [1.583, 3.968, 24.169], [5.084, 3.871, 16.705], [10.42, 3.268, 18.48], [6.836, 6.82, 22.159], [3.335, 8.074, 23.74], [8.576, 5.639, 20.517], [3.335, 2.821, 23.736], [4.956, 4.558, 18.605], [10.336, 2.824, 23.737], [1.61, 2.971, 20.304], [5.082, 9.612, 18.673], [1.581, 9.221, 24.163], [1.585, 5.408, 22.643], [10.366, 7.104, 20.064], [1.769, 9.754, 16.705], [3.338, 1.574, 22.149], [8.654, 0.443, 20.423], [3.352, 7.109, 20.086], [5.081, 3.968, 24.164], [6.799, 6.986, 20.01], [1.645, 9.689, 18.817], [10.338, 4.293, 22.35], [8.578, 1.531, 24.106], [1.589, 5.693, 20.47], [1.592, 6.78, 24.113], [1.584, 10.66, 22.636], [1.646, 8.254, 20.348], [3.34, 6.824, 22.156], [3.334, 9.548, 22.354], [10.335, 6.82, 22.159], [8.587, 6.78, 24.114], [5.038, 5.666, 20.484], [6.851, 1.691, 20.109], [6.834, 1.57, 22.15], [5.087, 9.218, 24.162], [6.836, 8.072, 23.741], [4.743, 5.536, 13.247], [10.507, 0.6, 18.273], [10.336, 8.076, 23.738], [6.681, 8.308, 18.343], [8.556, 8.107, 20.156], [6.833, 2.823, 23.734], [8.587, 5.41, 22.641], [5.086, 6.777, 24.118], [6.815, 5.491, 18.581], [10.394, 8.226, 15.761], [4.884, 4.893, 14.936], [1.794, 1.955, 15.724], [4.422, 6.37, 15.806], [7.978, 7.762, 14.809], [9.561, 7.035, 14.722], [5.074, 8.21, 20.244], [8.469, 10.37, 16.136], [4.312, 0.328, 14.118], [6.151, 1.623, 15.696], [9.69, 2.558, 15.24], [6.511, 10.002, 14.898], [1.652, 4.976, 16.754], [5.049, 9.938, 16.611], [3.418, 0.574, 18.476], [8.476, 2.938, 20.081], [7.846, 3.321, 17.346], [8.183, 0.414, 11.169], [10.287, 5.775, 18.549], [8.541, 9.606, 18.444], [9.898, 7.288, 12.868], [3.286, 8.43, 18.386], [0.997, 4.049, 14.97], [3.538, 3.691, 14.72], [2.254, 7.419, 16.23], [10.642, 0.464, 15.796], [3.976, 1.702, 16.363]]}, "run_times": ["melt and quench of 2 cells with the learned potential PET-MAD, 64 runs (170 atoms): 2,316 to 6,025 s each on 4 vCPUs (AMD EPYC, Intel Xeon).", "r²SCAN relaxation, 127 runs (170 atoms): 137 to 1,621 s each on 16 vCPUs (AMD EPYC, Intel Xeon).", "HSE06 single point, 4 runs (170 atoms): 528 to 2,302 s each on 16 vCPUs (AMD EPYC, Intel Xeon)."]}